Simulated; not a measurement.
{"formula": "TiPt", "space_group": "Pmma", "property": "orbital make-up of the electronic states", "method": {"name": "r²SCAN, with Löwdin's projections of the states", "program": "our DFT code", "known_error": "In our tests on 61 crystals, our DFT code and VASP agreed within 0.05 eV on a centre and 1 point on a share nine times in ten, but another choice of orbitals often changes a share by 10 to 60% of itself, and typically moves a centre by 0.1 eV, or by 0.3 for an early metal's d and 0.7 for a metal's p."}, "notes": ["Our DFT code projects the states on free atoms' orbitals, made orthogonal by Löwdin's method, and our own script averages over energy, so counts and shares are approximate.", "A shell's centre is the mean energy of the middle 80% of its filled states, over all its element's atoms, and its marks are the means around their 10% and 90% points. Its count includes its share of the bonds, so a formally empty shell has one too.", "Energies are from the Fermi level, and states are counted down to −12 eV, or −17 for Ti 3d. A shell may have gaps between its marks, so its centre is a mean and needn't be a level. Weight in a distant band can pull a mark far out, and the centre too.", "Densities of states are of both spins, and are converged to about 5%, except beside narrow peaks and in dips. Those at the Fermi level are averaged over about 0.1 eV, so beside a steep edge they take in its tail.", "The rest of the states lies in shells that aren't named, such as most elements' outer s, or in no orbital, as between the atoms. Most metals' empty p shells aren't projected on, so their neighbours' counts and shares take in part of that weight.", "These states are calculated without spin–orbit coupling, which would split Pt 5d.", "The remaining notes are on the crystal's structure and ground state.", "A real form can lie above another if it is made at high pressure or temperature. DFT can also misrank two forms, as r²SCAN puts rutile above anatase, and hcp Co above bcc."], "caution": "The crystal's structure or ground state is in some doubt; see the notes after the results.", "values": {"filled_shells": {"Ti 3d": {"electrons_per_atom": 2.9, "centre_eV": -2.24, "lower_mark_eV": -5.5, "upper_mark_eV": -0.2}, "Pt 5d": {"electrons_per_atom": 8.9, "centre_eV": -4.14, "lower_mark_eV": -5.8, "upper_mark_eV": -2.3}}, "states_at_the_fermi_level_per_eV_per_atom": 0.75, "mean_states_per_eV_per_atom_in_ranges_from_the_fermi_level": {"−1.5 to 0 eV": 0.71, "−0.3 to 0 eV": 0.87, "0 to 0.3 eV": 0.83, "0 to 1.5 eV": 1.09}, "shares_at_the_fermi_level_percent": {"Ti 3d": 72, "Pt 5d": 13, "the rest": 14}, "states_at_the_fermi_level_per_eV_per_atom_of_its_element": {"Ti 3d": 1.09, "Pt 5d": 0.2}}, "structure": {"cell": {"a": 4.594, "b": 2.774, "c": 4.854}, "sites": [["Ti", "2e", 0.25, 0, 0.1992], ["Pt", "2f", 0.25, 0.5, 0.687]], "relaxed_in": "r²SCAN", "starting_structure": "a calculated one from the Materials Project"}, "ground_state": {"method": "r²SCAN", "program": "our DFT code", "energy_above_hull_meV_per_atom": 7, "magnetic_order": "antiferromagnetic", "kind_of_order_is_decided_in_this_method": false}, "notes_on_the_results": {"notes": ["Within 1.5 eV of the Fermi level the density of states, per eV and atom and averaged over about 0.1 eV, is highest (1.47) at +1.15 eV. Within 1.5 eV of the Fermi level it is lowest (0.36) at the lower end of that range.", "The remaining notes are on the crystal's structure and ground state.", "The crystal lies 7 meV per atom above another structure of this formula, one built by analogy in space group P2_1/m.", "The magnetic order is undecided, since the lowest states are too close to rank with confidence. DFT often gives a metal weak moments that the real one lacks, so this one's may not be real."]}, "run_times": {"this_property": ["Our DFT code, r²SCAN single point with density of states (8 atoms, 416 k-points, 2,352-point k-mesh for the density of states, spin-polarised): 44 s on 16 vCPUs (AMD EPYC)."]}}